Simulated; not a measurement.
{"formula": "NiCN2", "space_group": "P6_3/mmc", "property": "Bader charges", "method": {"name": "r²SCAN, with Bader's analysis of the density", "program": "our DFT code", "known_error": "In our tests on over 100 crystals, our DFT code's and VASP's mean charges of an element differed by 0.01 e in the median, and by about 0.3 e at most, in perchlorates, where our DFT code's match a calculation with all the electrons."}, "notes": ["A Bader charge is not an oxidation state: in a salt it's usually smaller, and in an alloy it also counts how the atoms share the space.", "Our own script averages the atoms' charges, and gives any maximum of the density on a bond between two like atoms of a non-metal or metalloid to those atoms.", "The remaining notes are on the crystal's structure and ground state.", "A non-collinear magnetic order, of which none was calculated, may be lower.", "r²SCAN can choose the wrong magnetic order, or give one to a crystal that really has none."], "caution": "The crystal's structure or ground state is in some doubt; see the notes after the results.", "values": {"mean_charges_e": {"Ni": 1.21, "C": 1.76, "N": -1.49}, "mean_basin_volumes_Å3": {"Ni": 8.9, "C": 5.8, "N": 12.2}}, "structure": {"cell": {"a": 3.13, "c": 9.236}, "sites": [["Ni", "2a", 0, 0, 0], ["C", "2c", "1/3", "2/3", 0.25], ["N", "4f", "1/3", "2/3", 0.1172]], "relaxed_in": "r²SCAN", "starting_structure": "a measured one from the Crystallography Open Database"}, "ground_state": {"method": "r²SCAN", "program": "our DFT code", "energy_above_hull_meV_per_atom": 48, "magnetic_order": "antiferromagnetic"}, "notes_on_the_results": {"notes": ["The remaining notes are on the crystal's structure and ground state.", "Without a U, the gap in r²SCAN of a compound with moments on an open d shell can be several times too narrow."]}, "run_times": {"this_property": ["Our DFT code, r²SCAN single point with Bader charges (8 atoms, 576 k-points, spin-polarised): 20 s on 4 vCPUs (AMD EPYC)."]}}